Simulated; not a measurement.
{"material": "amorphous SiO₂/largely crystalline HfO₂ with an oxide layer of 50% U and 50% Zr", "family": "dipole layers between amorphous silica and largely crystalline hafnia", "design": {"dopant": "U", "codopant": "Zr", "share": 50}, "added_cations_1e14_per_cm2": {"U": 3.63, "Zr": 3.63}, "method": "Learned potentials made this structure. NEP89 quenched the two films, and PET-MAD relaxed them, and then, with every mass set to 25 u, melted the middle of the stack at 5000 K, held it at 3200 K for 4.5 ps, cooled it to 1400 K in 9 ps and then to 100 K, and relaxed it. r²SCAN at 500 eV (PAW, Γ point, dipole correction) then relaxed it for up to 12 steps, towards 0.12 eV/Å. Atoms tagged 0 stayed where the potentials put them, and those tagged 2 moved as one body. The undoped stacks' and crystalline oxides' values were calculated beforehand in the DFT code, with the same PAW files. A threshold shift is the vacuum step of a blank, which is the same stack with a layer of HfO₂, less this stack's.", "check_against_measurements": "This method missed its check: for six elements, differences between mean shifts were 0.32 V off, where 0.25 was allowed and predicting no change gives 0.44. That supports a large change's direction, and not its size. The other quantities are unchecked. No measured shift was compared for U. No measured shift was compared for Zr.", "limits": "There is no silicon channel, gate metal or fixed charge, and the layer was put at the interface by hand. The potentials have no explicit long-range electrostatics. PET-MAD's energies favour large dipoles more than r²SCAN's do, so it probably exaggerates differences between layers. The slab's free faces can set its gap. The melt's height is fixed by an assumed volume for each oxide, which the added thickness mostly repeats.", "note": "This is one small glass. Its step scatters from glass to glass by 0.6 to 1.2 V, depending on the layer, so only the mean of many is a prediction. A state's shares are as the DFT code divides it among the atoms, and another division would give other shares.", "zero_of_the_shifts": "The blank only adds HfO₂ to HfO₂, which should shift nothing, yet its vacuum step lies 0.26 ± 0.05 V from that of the stack with no layer, for an unknown cause. So the zero of these shifts is unsure by about that much, and those from the blank were mostly more negative than the measured ones. This layer's mean shift is negative from the blank and positive from the stack with no layer, so the calculation doesn't show which way it moves a threshold.", "threshold_shift_of_all_cells_V": {"mean": -0.184, "standard_error": 0.067, "cells": 123, "mean_from_the_stack_with_no_layer": 0.084}, "r2SCAN": {"vacuum_step_hafnia_less_silica_eV": -1.375, "slab_gap_eV": 1.514, "highest_filled_state_shares": {"O": 0.95, "Si": 0.0, "Hf": 0.05, "Zr": 0.0, "U": 0.0}, "lowest_empty_state_shares": {"O": 0.08, "Si": 0.0, "Hf": 0.0, "Zr": 0.0, "U": 0.91}, "threshold_shift_V": -0.327, "largest_force_left_eV_per_angstrom": 0.169, "dopants": {"U": {"effective_coordination_number": 5.07, "oxygen_bond_angstrom": 2.059, "share_of_its_oxygens_on_Si": 0.43, "share_of_its_oxygens_on_Hf": 0.33}, "Zr": {"effective_coordination_number": 5.61, "oxygen_bond_angstrom": 2.109, "share_of_its_oxygens_on_Si": 0.14, "share_of_its_oxygens_on_Hf": 0.64}}, "Si_O_Si_bridges": 40, "oxygens_on_one_Si": 16, "O_O_bonds": 0}, "structure_from_the_learned_potentials": {"cell_angstrom": [10.5, 10.5, 30.0], "elements": "O O O O O Si Si Si Si O Si Si O O O O O O O O Si Si O O Si Si O O O O Si O O Si Si O O Si O O Si Si Si Si O Si O O O O O O Si Si O O O Si O O O O O Si O O O O O Si O O Hf O Hf Hf Hf Hf O O O O O O O O O O O Hf O O O O O O O O O O O O O O Hf Hf Hf O O O O O Hf Hf Hf O O O O O Hf Hf Hf Hf Hf Hf O Hf O Hf Hf O O O O O Hf Hf O O Hf O O O O O O O O O O O O Zr O O O Zr U O O Zr Zr O U O U O U O O O", "tags": "0110100111100100111001010110001111000011111110111000011100000000001110012211112111212112212221211212122112122121212112121221222211221111212221121111111111111111111111111111", "positions_angstrom": [[1.5, 6.109, 8.771], [6.596, 7.862, 15.314], [7.173, 9.197, 18.494], [9.453, 1.032, 5.444], [8.359, 6.147, 14.621], [4.208, 8.184, 6.449], [9.647, 2.476, 6.239], [0.12, 7.943, 11.736], [0.363, 9.588, 14.097], [4.602, 10.094, 11.303], [8.244, 4.55, 9.574], [3.072, 6.487, 8.637], [7.533, 4.379, 8.14], [9.249, 7.295, 12.279], [8.498, 3.562, 5.825], [2.8, 2.696, 7.763], [2.148, 1.398, 10.025], [8.361, 3.085, 10.201], [3.61, 6.116, 13.014], [9.347, 2.106, 7.802], [7.524, 4.675, 6.554], [0.768, 4.086, 12.373], [7.769, 8.031, 7.882], [1.806, 4.852, 11.385], [6.704, 9.218, 7.912], [0.033, 6.651, 9.056], [5.671, 5.443, 15.177], [3.265, 4.152, 5.679], [8.193, 6.123, 6.169], [9.105, 8.671, 5.642], [2.255, 1.723, 11.606], [2.184, 7.819, 18.158], [9.058, 0.636, 9.986], [8.074, 1.629, 10.864], [9.963, 10.041, 5.955], [0.976, 9.902, 5.436], [5.645, 8.907, 6.727], [2.952, 1.328, 8.628], [6.557, 1.137, 10.521], [3.534, 2.719, 11.795], [2.685, 6.205, 11.657], [4.108, 10.407, 12.81], [8.485, 9.059, 17.508], [4.567, 2.77, 13.046], [7.401, 5.302, 10.774], [2.338, 2.895, 6.206], [7.233, 4.047, 18.122], [3.471, 6.574, 10.255], [0.264, 9.392, 12.464], [3.351, 7.867, 7.802], [0.69, 3.065, 6.074], [9.98, 10.101, 7.577], [4.397, 5.188, 6.317], [5.421, 0.094, 10.029], [5.97, 9.23, 9.349], [9.782, 8.581, 14.763], [5.934, 4.643, 6.114], [2.359, 10.478, 6.051], [3.961, 5.355, 7.885], [3.424, 9.337, 5.629], [2.252, 0.192, 7.683], [2.692, 1.472, 5.456], [4.458, 0.77, 8.891], [8.807, 7.499, 6.776], [10.143, 7.243, 7.639], [4.354, 6.725, 5.702], [1.555, 7.283, 12.082], [9.619, 5.363, 9.399], [8.264, 1.956, 12.42], [9.003, 0.622, 8.359], [7.481, 0.161, 7.929], [4.34, 9.093, 13.701], [3.98, 4.975, 24.135], [5.13, 3.224, 24.56], [0.108, 0.268, 19.265], [2.755, 9.028, 16.538], [4.978, 7.222, 14.1], [4.094, 6.473, 18.015], [10.38, 3.233, 24.564], [0.72, 2.117, 18.657], [9.951, 9.199, 18.168], [8.623, 7.489, 17.072], [2.688, 3.231, 24.511], [0.602, 4.766, 18.591], [5.45, 4.975, 22.746], [4.399, 8.22, 19.676], [9.079, 6.116, 19.509], [5.449, 8.476, 22.744], [10.376, 10.232, 24.559], [5.339, 3.2, 18.278], [7.935, 10.231, 24.51], [7.977, 8.48, 22.552], [5.451, 1.478, 22.741], [9.237, 2.315, 16.056], [2.685, 10.228, 24.507], [9.38, 0.249, 20.732], [9.24, 5.023, 16.854], [2.729, 1.483, 22.552], [3.005, 5.947, 19.703], [2.727, 8.482, 22.547], [1.493, 3.612, 20.94], [5.127, 10.227, 24.557], [5.125, 6.725, 24.559], [1.238, 4.487, 13.882], [0.02, 4.961, 20.48], [1.315, 10.233, 23.034], [7.353, 4.908, 20.044], [7.978, 4.979, 22.554], [10.376, 6.729, 24.56], [1.352, 5.961, 16.226], [7.933, 6.734, 24.51], [8.004, 10.142, 16.422], [6.569, 3.227, 23.034], [7.775, 1.397, 20.348], [1.319, 3.234, 23.036], [6.572, 10.28, 20.926], [7.876, 3.716, 14.269], [7.98, 1.482, 22.553], [3.966, 4.633, 17.23], [7.937, 3.231, 24.511], [6.063, 0.372, 17.051], [3.978, 8.476, 24.132], [9.228, 8.48, 24.138], [3.418, 4.324, 20.628], [6.565, 6.727, 23.035], [9.231, 4.979, 24.138], [2.684, 6.732, 24.503], [3.983, 1.477, 24.135], [4.46, 1.869, 17.0], [2.522, 1.986, 17.685], [6.566, 10.228, 23.034], [0.2, 8.482, 22.748], [6.69, 6.701, 20.893], [3.74, 7.13, 16.043], [4.587, 9.63, 16.817], [1.775, 3.151, 16.294], [9.232, 1.482, 24.139], [6.282, 8.485, 20.138], [0.201, 1.486, 22.748], [2.729, 4.977, 22.55], [1.314, 6.731, 23.031], [0.915, 2.495, 12.078], [6.729, 3.143, 20.927], [0.199, 4.981, 22.746], [6.086, 6.634, 17.901], [5.786, 3.71, 12.588], [4.904, 1.216, 13.403], [6.512, 6.891, 12.894], [8.819, 1.382, 18.568], [1.023, 6.776, 20.941], [5.232, 4.757, 19.66], [7.714, 10.112, 13.62], [1.761, 9.362, 14.879], [10.35, 6.391, 17.666], [6.612, 1.535, 15.513], [2.563, 0.441, 12.567], [1.52, 9.875, 20.499], [9.563, 3.158, 17.898], [2.632, 4.761, 15.34], [6.239, 1.436, 18.774], [10.328, 0.622, 14.312], [8.082, 8.065, 13.732], [2.395, 8.131, 20.245], [3.545, 2.787, 19.315], [7.682, 4.588, 12.664], [2.008, 0.081, 17.625], [8.39, 1.179, 14.651], [9.731, 4.543, 12.238], [7.229, 6.026, 16.23], [10.499, 7.866, 10.114], [9.074, 3.565, 20.086], [3.818, 3.464, 14.349]]}, "structure_after_r2SCAN": {"cell_angstrom": [10.5, 10.5, 30.0], "elements": "O O O O O Si Si Si Si O Si Si O O O O O O O O Si Si O O Si Si O O O O Si O O Si Si O O Si O O Si Si Si Si O Si O O O O O O Si Si O O O Si O O O O O Si O O O O O Si O O Hf O Hf Hf Hf Hf O O O O O O O O O O O Hf O O O O O O O O O O O O O O Hf Hf Hf O O O O O Hf Hf Hf O O O O O Hf Hf Hf Hf Hf Hf O Hf O Hf Hf O O O O O Hf Hf O O Hf O O O O O O O O O O O O Zr O O O Zr U O O Zr Zr O U O U O U O O O", "tags": "0110100111100100111001010110001111000011111110111000011100000000001110012211112111212112212221211212122112122121212112121221222211221111212221121111111111111111111111111111", "positions_angstrom": [[1.5, 6.109, 8.771], [6.584, 7.759, 15.239], [7.031, 9.12, 18.255], [9.453, 1.032, 5.444], [8.326, 6.075, 14.342], [4.208, 8.184, 6.449], [9.647, 2.476, 6.239], [0.081, 7.951, 11.672], [0.284, 9.546, 14.027], [4.555, 10.054, 11.269], [8.233, 4.568, 9.57], [3.072, 6.487, 8.637], [7.533, 4.379, 8.14], [9.168, 7.332, 12.143], [8.498, 3.562, 5.825], [2.8, 2.696, 7.763], [2.112, 1.369, 10.001], [8.294, 3.102, 10.203], [3.522, 6.071, 13.029], [9.347, 2.106, 7.802], [7.524, 4.675, 6.554], [0.699, 4.051, 12.312], [7.769, 8.031, 7.882], [1.731, 4.838, 11.339], [6.704, 9.218, 7.912], [0.035, 6.646, 9.044], [5.62, 5.405, 15.12], [3.265, 4.152, 5.679], [8.193, 6.123, 6.169], [9.105, 8.671, 5.642], [2.196, 1.697, 11.574], [1.688, 7.802, 18.002], [9.049, 0.65, 9.986], [8.041, 1.632, 10.835], [9.963, 10.041, 5.955], [0.976, 9.902, 5.436], [5.645, 8.907, 6.727], [2.952, 1.328, 8.628], [6.531, 1.113, 10.538], [3.466, 2.702, 11.765], [2.62, 6.18, 11.645], [4.046, 10.378, 12.759], [8.361, 8.988, 17.294], [4.528, 2.736, 12.987], [7.374, 5.351, 10.735], [2.338, 2.895, 6.206], [7.119, 3.945, 17.85], [3.445, 6.561, 10.27], [0.227, 9.399, 12.396], [3.351, 7.867, 7.802], [0.69, 3.065, 6.074], [9.98, 10.101, 7.577], [4.397, 5.188, 6.317], [5.403, 0.073, 10.02], [5.976, 9.216, 9.352], [9.691, 8.523, 14.642], [5.934, 4.643, 6.114], [2.359, 10.478, 6.051], [3.961, 5.355, 7.885], [3.424, 9.337, 5.629], [2.252, 0.192, 7.683], [2.692, 1.472, 5.456], [4.458, 0.77, 8.891], [8.807, 7.499, 6.776], [10.143, 7.243, 7.639], [4.354, 6.725, 5.702], [1.481, 7.249, 12.082], [9.622, 5.364, 9.418], [8.265, 1.931, 12.399], [9.003, 0.622, 8.359], [7.481, 0.161, 7.929], [4.267, 9.064, 13.656], [3.788, 4.976, 23.89], [4.938, 3.225, 24.315], [-0.034, 0.254, 19.07], [2.62, 8.918, 16.466], [4.918, 7.221, 14.083], [4.23, 6.305, 17.97], [10.188, 3.234, 24.319], [0.62, 2.103, 18.463], [9.794, 9.183, 17.999], [8.588, 7.431, 16.864], [2.496, 3.232, 24.265], [0.448, 4.802, 18.418], [5.259, 4.976, 22.501], [4.242, 8.172, 19.33], [8.911, 6.132, 19.323], [5.258, 8.478, 22.498], [10.185, 10.233, 24.314], [5.264, 3.036, 18.217], [7.743, 10.232, 24.264], [7.785, 8.482, 22.307], [5.259, 1.479, 22.496], [9.181, 2.355, 15.886], [2.493, 10.229, 24.261], [9.223, 0.215, 20.524], [9.172, 5.044, 16.654], [2.537, 1.484, 22.306], [2.886, 5.951, 19.503], [2.536, 8.483, 22.302], [1.321, 3.63, 20.694], [4.935, 10.228, 24.311], [4.933, 6.726, 24.313], [1.212, 4.421, 13.818], [-0.197, 4.959, 20.298], [1.124, 10.234, 22.788], [7.18, 4.988, 19.728], [7.786, 4.98, 22.309], [10.184, 6.73, 24.315], [1.24, 5.945, 16.064], [7.742, 6.735, 24.264], [7.91, 10.099, 16.219], [6.377, 3.228, 22.789], [7.657, 1.397, 20.13], [1.127, 3.235, 22.79], [6.401, 10.273, 20.691], [7.656, 3.758, 14.259], [7.788, 1.484, 22.308], [3.856, 4.527, 17.065], [7.745, 3.232, 24.266], [5.941, 0.28, 16.842], [3.786, 8.477, 23.887], [9.036, 8.481, 23.892], [3.235, 4.309, 20.431], [6.373, 6.728, 22.79], [9.039, 4.98, 23.893], [2.492, 6.733, 24.257], [3.791, 1.478, 23.89], [4.383, 1.798, 16.877], [2.432, 1.933, 17.538], [6.374, 10.229, 22.789], [0.008, 8.483, 22.502], [6.469, 6.704, 20.673], [3.688, 7.05, 16.058], [4.458, 9.568, 16.61], [1.704, 3.13, 16.15], [9.04, 1.483, 23.893], [6.123, 8.492, 19.911], [0.009, 1.487, 22.502], [2.537, 4.978, 22.304], [1.122, 6.732, 22.786], [0.847, 2.462, 12.028], [6.469, 3.153, 20.578], [0.008, 4.982, 22.5], [6.226, 6.453, 17.896], [5.762, 3.639, 12.482], [4.853, 1.181, 13.342], [6.385, 6.878, 12.802], [8.722, 1.385, 18.364], [0.854, 6.768, 20.698], [5.045, 4.786, 19.371], [7.617, 10.089, 13.478], [1.676, 9.269, 14.806], [10.378, 6.521, 17.549], [6.546, 1.516, 15.367], [2.505, 0.415, 12.536], [1.357, 9.868, 20.324], [9.472, 3.156, 17.719], [2.592, 4.742, 15.258], [6.165, 1.283, 18.584], [10.274, 0.573, 14.314], [7.995, 8.073, 13.595], [2.213, 8.118, 20.018], [3.428, 2.719, 19.18], [7.588, 4.672, 12.642], [1.943, 0.024, 17.522], [8.321, 1.174, 14.516], [9.649, 4.479, 12.224], [7.289, 5.807, 16.068], [10.519, 7.897, 10.059], [8.884, 3.566, 19.886], [3.809, 3.432, 14.296]]}, "run_times": ["melt and quench of 2 cells with the learned potential PET-MAD, 64 runs (172 atoms): 4,223 to 6,069 s each on 4 vCPUs (AMD EPYC).", "r²SCAN relaxation, 127 runs (172 atoms): 439 to 5,403 s each on 16 vCPUs (AMD EPYC, Intel Xeon).", "HSE06 single point, 4 runs (172 atoms): 706 to 1,193 s each on 16 vCPUs (AMD EPYC, Intel Xeon)."]}